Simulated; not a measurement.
{"formula": "TcH2Br6", "space_group": "C2/c", "property": "relaxed structure and formation energy", "method": {"name": "r²SCAN+rVV10", "program": "dft", "known_error": "On molecular and organic crystals with hydrogen in our tests, none with a Hubbard U, it put 14 formation energies 0.1 eV per atom below their measured enthalpies, and made volumes 5% too small, on average. Its competing phases and elements may have used any of our builds. Put on one zero, their energies agreed within 0.13 meV per atom in nine of ten, but about one magnetic run in fifty ended in another state."}, "notes": ["The hull is built from a list of measured and predicted phases of these elements, in the same method. Most of those were relaxed by a learned potential and then loosely by DFT, which in a few left the potential's cell as it was.", "In our tests the cohesive energies of 22 transition metals missed by 0.4 eV per atom on average, and a compound carries its elements' errors in proportion.", "The density takes Tc's mass number as 98.", "The formation energy leaves out zero-point energy, which matters with so much hydrogen.", "A label such as Br1 counts that element's sites, in the structure's order.", "The formation energy is relative to hcp Tc, H₂ molecules and solid Br₂.", "Our list of phases has no other structure of this formula, so none was compared.", "Technetium has no stable isotope, so this crystal is radioactive.", "Its gap is called direct or indirect in the zone of the magnetic cell, which is twice as large as the crystal's primitive cell and folds its bands.", "Without a U, the gap in r²SCAN+rVV10 of a compound with moments on an open d shell can be several times too narrow.", "r²SCAN+rVV10 can choose the wrong magnetic order, or give one to a crystal that really has none."], "values": {"formation_energy_eV_per_atom": -0.417, "energy_above_hull_meV_per_atom": 15, "cohesive_energy_eV_per_atom": 2.66, "band_gap_eV": 1.55, "gap_is_direct": true, "least_direct_gap_eV": 1.55, "density_g_per_cm3": 4.11, "volume_Å3_per_atom": 26.02, "magnetic_order": "antiferromagnetic", "kind_of_order_is_decided_in_this_method": true, "net_moment_μB_per_formula_unit": 0.0, "dimensions_of_bonding": 1, "is_polar": false, "nearest_neighbours_Å": {"H–Br": 1.45, "Tc–Br": 2.41}, "neighbours": {"Tc": "6 Br (2 at 2.41, 2 at 2.53 and 2 at 2.63 Å) [TcBr₆ octahedron, angles 85 to 95°]", "H": "1 Br at 1.45 Å, facing 1 Br at 2.38 Å (Br–H···Br 178°)", "Br1": "2 Tc at 2.53 and 2.63 Å (95° apart)", "Br2": "1 Tc at 2.41 Å", "Br3": "1 H at 1.45 Å"}, "shortest_distances_of_other_pairs_Å": {"Tc–Tc": 3.81}, "lowest_mixture_of_other_formulas": [{"formula": "TcBr4", "space_group": "Pbca", "share_of_atoms": 0.556, "formation_energy_eV_per_atom": -0.566, "structure_is_from": "the Materials Project"}, {"formula": "HBr", "space_group": "Cmc2_1", "share_of_atoms": 0.444, "formation_energy_eV_per_atom": -0.264, "structure_is_from": "the Materials Project"}], "energy_above_that_mixture_meV_per_atom": 15}, "structure": {"cell": {"a": 13.006, "b": 11.528, "c": 6.305, "beta": 97.81}, "sites": [["Tc", "4e", 0, 0.093, 0.25], ["H", "8f", 0.1251, 0.4774, 0.8021], ["Br", "8f", 0.1111, 0.0738, 0.6103], ["Br", "8f", 0.1165, 0.2351, 0.1337], ["Br", "8f", 0.1277, 0.406, 0.6141]], "relaxed_in": "r²SCAN+rVV10", "before_relaxation": {"source": "a calculated one from the Alexandria database", "space_group": "C2/c", "cell": {"a": 15.281, "b": 13.201, "c": 6.389, "beta": 94.51}, "sites": [["Tc", "4e", 0, 0.0822, 0.25], ["H", "8f", 0.129, 0.4779, 0.7715], ["Br", "8f", 0.0941, 0.0645, 0.5956], ["Br", "8f", 0.1003, 0.207, 0.1263], ["Br", "8f", 0.1296, 0.4106, 0.5912]]}}, "notes_on_the_results": {"notes": ["DFT reaches this structure both by itself and after a learned potential has taken the relaxation's first steps. No distortion of lower symmetry was looked for, except any that an order of spins or orbitals brings, so the crystal may be unstable against one.", "Through its 6 Br, Tc shares edges with 2 Tc.", "The strongest bonds, judged by their lengths, form chains and separate HBr groups, and the shortest contact between those is H–Br at 2.38 Å. That joins two of one kind of part, and not parts of different kinds. Between atoms other than H it is Br–Br at 3.60 Å."]}, "run_times": {"relaxation_and_ground_state": ["The learned potential PET-MAD, first guess at the structure, which DFT may not use (18 atoms): 11 s on 4 vCPUs (AMD EPYC).", "r²SCAN+rVV10 single point, 20 runs (spin-polarised): from 6 s (36 atoms, 12 k-points, light settings) to 27 s (36 atoms, 32 k-points, light settings) on 16 vCPUs, summing to 4.4 min.", "r²SCAN+rVV10 single point (18 atoms, 24 k-points, light settings): 5 s on 4 vCPUs (AMD EPYC).", "r²SCAN+rVV10 relaxation, 6 runs (spin-polarised): from 9 s (18 atoms, 18 k-points, 2 steps) to 94 s (36 atoms, 54 k-points, 6 steps) on 16 vCPUs (Intel Xeon), summing to 3.0 min.", "r²SCAN+rVV10 single point with band energies, 2 runs (36 atoms, 54 k-points, spin-polarised): 1.9 min (bands at 77 k-points) and 2.0 min (bands at 53 k-points) on 16 vCPUs (Intel Xeon).", "Together these used 3.1 vCPU-hours."]}}